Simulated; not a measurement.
{"formula": "AgScO2", "space_group": "R-3m", "property": "vacancy", "of": {"defect": "Ag vacancy", "charge": 0}, "method": {"name": "r²SCAN supercell, relaxed in a fixed cell", "program": "dft", "known_error": "In 25 pure metals the vacancy's energy was 0.3 eV from the measured one on average and up to 1.1 eV off, and five vacancies other than O's in compounds with a gap were 0.2 to 1.1 eV too low; no alloy or metallic compound was checked, and of magnetic compounds only two oxides, whose O vacancies were 0.3 and 0.9 eV too high."}, "notes": ["It is in a supercell of 72 atoms that repeats every 10.2 Å.", "In the compound the chemical potential of Ag is at most its element's, and wherever it is lower, the vacancy costs less by as much.", "Only the neutral defect was calculated, though in a crystal with a gap a charged one may cost less.", "The remaining notes are on the crystal's structure and ground state.", "r²SCAN puts Cu's and Ag's filled d levels too high, so such a compound's gap is typically 0.8 to 1.5 eV too narrow, and can close."], "caution": "Some of these results are doubtful; see the notes after them.", "structure": {"cell": {"a": 3.204, "c": 18.604}, "sites": [["Ag", "3a", 0, 0, 0], ["Sc", "3b", 0, 0, 0.5], ["O", "6c", 0, 0, 0.1116]], "relaxed_in": "r²SCAN", "starting_structure": "a calculated one from the Materials Project"}, "values": {"formation_energy_with_its_atom_put_in_its_element_eV": 1.77, "the_same_with_no_atom_moved_eV": 2.15, "element_as": "fcc Ag (space group Fm-3m)", "change_of_net_moment_muB": null}, "ground_state": {"method": "r²SCAN", "program": "dft", "energy_above_hull_meV_per_atom": 0, "magnetic_order": "none"}, "notes_on_the_results": {"notes": ["Relaxing moves the nearest atoms: 2 O by 0.06 Å outwards.", "It has no moment in this cell, where both spins share an odd number of electrons equally, though a lone vacancy would have at least one unpaired. The crystal's gap in r²SCAN is 2.52 eV, and the vacancy leaves 1.0 holes in the valence band or near it. Electrons or holes crowd the band of so small a cell, and an estimate of that, 0.04 eV, has been taken off the energy.", "Many real oxides, nitrides and halides trap a hole on one or two anions beside a cation's vacancy, and a functional without exact exchange tends to spread it. So such a vacancy's empty levels may lie much deeper in the gap, and nothing here shows that it is a shallow acceptor.", "A learned potential (PET-OMat) gave DFT its first guess, and found no other low minimum by pushing the atoms around this vacancy."]}, "run_times": {"this_property": ["The learned potential PET-OMat, relaxations of a supercell with a vacancy (71 atoms, 1 defect position): 54 s on 16 vCPUs (AMD EPYC).", "r²SCAN relaxation in a fixed cell, 2 runs (8 k-points, 5 steps): 22 s (72 atoms) and 26 s (71 atoms) on 16 vCPUs (AMD EPYC).", "r²SCAN single point, 3 runs (71 atoms): from 27 s to 40 s (both of those: 8 k-points, spin-polarised) on 16 vCPUs (AMD EPYC), summing to 1.7 min.", "r²SCAN single point, 3 runs: from 3 s (4 atoms, 144 k-points) to 79 s (71 atoms, 8 k-points) on 4 vCPUs, summing to 1.7 min.", "Together these used 61 vCPU-minutes.", "Its runs, timed or not, include those on the perfect crystal, but not any shared ones behind its element's energy."]}}